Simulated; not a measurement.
{"formula": "Gd3NbO7", "space_group": "C222_1", "property": "barrier to an ion's migration", "of": {"ion": "Gd", "charge": 3, "mechanism": "vacancy", "path": "the easiest"}, "method": {"name": "HSE06 in a supercell, on paths from nudged elastic bands in the learned potential PET-OMat", "program": "The DFT code, with UPET 0.3.1 and ASE 3.30 for the paths", "known_error": "In our tests on 21 barriers of charged defects in insulators, nearly all of them vacancies, HSE06 missed the measured one by 0.16 eV on average and was too low in 17, where r²SCAN missed by 0.13 eV; none of those had a charge of over 2, for which supercells err more; none of those tests was on a magnet."}, "notes": ["The barrier is the least energy, above the lowest form of one isolated vacancy, at which the hops that were found join into an endless path. The energy to make the vacancy, its binding to other defects, and zero-point motion are left out.", "The potential's own figures come from structures that the learned potential PET-OMat relaxed and DFT didn't. The potential was trained on PBE, and has no notion of charge.", "HSE06 samples the supercell's whole zone with one special k-point.", "The limiting hop is that of DFT's path, and needn't be the one that sets the potential's own barrier.", "Within one search, any second potential only recalculates the energies, with no atom moved, and its figures aren't given here.", "An element's sites are numbered in the order in which the structure lists them.", "The search follows a limited number of forms and hops, and can miss a lower path.", "Fixed settings of the search for hops, unless a run says otherwise: BFGS relaxes the defect's forms to 0.015 eV/Å or for 150 steps, whichever comes first. Each hop is first relaxed halfway along, in up to 5 of the roomiest ways past the atoms in between. Only hops that may bear on a barrier, and a few more, get a band, by one of those ways. Another way gets one only if its middle lies below that band's top, so a lower way can be missed. A band starts with 5 to 9 images between its ends, and has springs of 1 eV/Å² and the improved tangent. FIRE moves it to 0.3 eV/Å or for 25 steps, and then, with its top image climbing and looser limits for the others, to 0.04 eV/Å or for 80 steps. A band that passes a resting place is split there. A top image that hasn't settled is then moved on its own, by BFGS. A hop is given up if its ends relax to other places, if over 0.12 eV/Å is left on its top image, or if an atom jumps over 2.2 Å between images. In a larger cell BFGS relaxes each form and saddle to 0.01 eV/Å or for 110 steps, with a saddle kept from moving along its unstable mode, or along its band if none is found. It counts as lost there if its fastest atom's distance to one of its 4 nearest neighbours changes by over 0.3 Å. Any band still running 120 minutes into the search is stopped, and so is any relaxation at 180 minutes.", "Fixed settings of the denser bands in PET-OMat: up to 12 hops that still have no saddle, and may decide the easiest path or the barrier that was asked for, get such bands from two starts, and keep the lower. Those have 7 to 35 images between their ends, whatever number the run has set, and springs of 5 eV/Å². FIRE moves them whole for up to 250 steps, and only then do their top images climb, by BFGS. They are given up 220 minutes into the search, and in this potential the search's other two limits on time are 180 minutes longer than usual.", "Fixed settings of DFT's correction of a hop: it takes up to 10 quasi-Newton steps, which start from the potential's force constants and move no atom over 0.2 Å. They end once the next is predicted to change the energy by under 0.02 eV, or 0.06 after the last that is allowed, and that change is added. A saddle whose first forces reach 0.15 eV/Å (rms) is also tested by a step off it, if any step is left. HSE06 takes its own such steps after the semilocal functional's, from that one's geometry and force constants wherever it has settled the cell.", "The remaining notes are on the crystal's structure and ground state.", "In a wide-gap oxide of Ti, V, Nb, Ta, Mo or W, the gap in r²SCAN is typically 0 to 15% below the measured edge of absorption, by our tests.", "r²SCAN can choose the wrong magnetic order, or give one to a crystal that really has none."], "caution": "Some of these results are doubtful; see the notes after them.", "values": {"barrier_eV": 2.24, "path_crosses_the_crystal": "along c", "hops_calculated_in_DFT": [{"between": "Gd1 and Gd2", "length_Å": 3.82, "saddle_above_the_lowest_form_eV": 2.14}, {"between": "Gd2 and Gd2", "length_Å": 4.07, "direction": "along a", "saddle_above_the_lowest_form_eV": 2.24}, {"between": "Gd1 and Gd2", "length_Å": 3.6, "direction": "along ⟨111⟩", "saddle_above_the_lowest_form_eV": 2.46}, {"between": "Gd2 and Gd2", "length_Å": 3.79, "saddle_above_the_lowest_form_eV": 2.46}], "energy_above_the_lowest_form_eV": {"Gd1": 0.0, "Gd2": 0.38}, "neighbours_of_the_moving_ion": {"at_the_limiting_saddle": "5 O at 2.06 to 2.34 Å, 1 more O at 2.78 Å and 2 Nb at 3.05 Å", "nearest_other_atom_there": "Gd at 3.74 Å", "nearest_O_there_had_they_not_moved": "1.81 to 2.45 Å", "nearest_O_when_it_is_on_its_lattice_site": "7 at 2.24 to 2.50 Å"}, "by_the_learned_potential_alone": {"barrier_without_size_correction_eV": null, "energies_along_the_limiting_hop_without_size_correction_eV": [0.14, 0.41, 1.41, 1.99, 2.04, 1.98, 1.32, 0.37, 0.14], "limiting_hop_bows_by_Å": 0.7}}, "structure": {"cell": {"a": 7.6, "b": 10.618, "c": 7.522}, "sites": [["Gd", "4a", 0.0347, 0, 0], ["Gd", "8c", 0.2325, 0.2685, 0.7593], ["Nb", "4a", 0.5023, 0, 0], ["O", "4b", 0, 0.1288, 0.25], ["O", "4b", 0, 0.5654, 0.25], ["O", "4b", 0, 0.8612, 0.25], ["O", "8c", 0.1763, 0.373, 0.0439], ["O", "8c", 0.2041, 0.3778, 0.4772]], "relaxed_in": "r²SCAN", "starting_structure": "a calculated one from the Materials Project"}, "ground_state": {"method": "r²SCAN", "program": "dft", "energy_above_hull_meV_per_atom": 0, "magnetic_order": "antiferromagnetic", "kind_of_order_is_decided_in_this_method": false}, "notes_on_the_results": {"notes": ["The supercell has 88 atoms and repeats every 10.7 Å, with the crystal's lattice held. The vacancy is made by removing Gd³⁺, against a uniform background charge, so no polaron goes with it. A real vacancy may take a lower charge than that. The lattice is r²SCAN's, and HSE06's own could give another barrier. The potential has no notion of charge, so its own energies may be those of another charge.", "As the potential relaxes it in this supercell, without DFT, the vacancy is lowest at Gd1. It is 0.14 eV higher at Gd2.", "The barrier isn't corrected for the strain between the defect and its periodic copies, which is often worth 0.1 eV. The potential's correction, from a cell of 176 atoms (13.1 Å), wasn't applied, since the potential misses HSE06's energy for a form or saddle here by over 0.2 eV. With the larger cell's energies, the potential's own barrier would go from 1.88 to 1.99 eV. No elastic band was run there, and its forms and saddles were only relaxed again, so one of them may have turned into another. By a sum over point charges, the charge's interaction with its copies makes the barrier too high by about 1.7 eV divided by the static permittivity, which wasn't calculated.", "For comparison, r²SCAN by the DFT code puts the limiting saddle 2.35 eV above the same form of the vacancy, in the same supercell, where HSE06 has 2.24.", "The supercell's net moment is 7.0 μB with the vacancy at rest, and 7.0 at the saddle, where the moving Gd has 6.8. Each was started from one pattern of spins, and other states of the spins or orbitals, which weren't searched, could shift the barrier. Hops that differ only in the spins of their two sites count as one, so another of them may be lower.", "On the vacancy as r²SCAN had relaxed it, HSE06 found forces of 0.23 eV/Å (rms), and took 1 step, which moved atoms by up to 0.06 Å. On the saddle as r²SCAN had relaxed it, HSE06 found forces of 0.23 eV/Å (rms), and took 1 step, which moved atoms by up to 0.05 Å.", "Of 10 candidate hops, the potential has a finished band for 8. With no correction for the cell's size, it has the limiting hop's top at 2.04 eV. The lowest hops that this calculation left to the potential are one from Gd1 to Gd2, of 4.01 Å along ⟨111⟩, with its top at 2.69 eV; one from Gd2 to Gd2, of 3.54 Å along a, at 2.69 eV; one from Gd1 to Gd1, of 3.80 Å in the ac plane, at 2.81 eV. Those with no finished band include one from Gd2 to Gd2, of 5.32 Å, whose roughly relaxed middle lies at 4.35 eV.", "HSE06's barrier was sought only for the easiest path. In the semilocal functional, the easiest path takes 2.35 eV, and joining hops into one network in all three directions takes 2.42 eV, by a calculation that rests partly on structures which only the potential relaxed.", "The potential's own barrier has no value, since the vacancy's forms shift against each other by 0.17 eV between supercells of 88 and 176 atoms. Taken as they stand, its energies give 1.88 eV in this supercell. PET-OMat takes no spins as input, and learned mostly from parallel ones.", "The remaining notes are on the crystal's structure and ground state.", "The magnetic order is undecided, since the lowest states are too close to rank with confidence.", "The gap depends on the order: in r²SCAN and on the same k-points, another state, with a net moment of 7.0 μB per formula unit, has a gap that is 0.16 eV narrower."]}, "run_times": {"this_property": ["PBEsol+U single point (22 atoms, 8 k-points, spin-polarised): 13 s on 4 vCPUs (AMD EPYC).", "HSE06 single point, 20 runs (spin-polarised): from 37 s (22 atoms, 8 k-points) to 3.4 min (87 atoms, 1 k-point, charged cell) on 16 vCPUs (AMD EPYC), summing to 54 min.", "r²SCAN single point (22 atoms, 8 k-points, spin-polarised): 17 s on 4 vCPUs (AMD EPYC).", "r²SCAN single point, 13 runs (87 atoms, 1 k-point, spin-polarised, charged cell): 16 to 43 s each on 16 vCPUs, summing to 6.0 min.", "The learned potential PET-OMat, relaxations and nudged elastic bands for a vacancy's hops, then single points of the smaller cell in MACE-MPA-0 (87 atoms, at least 8 paths, minima and saddles relaxed again with 175 atoms): 28 min on 16 vCPUs (AMD EPYC).", "The learned potential PET-OMat, finite-difference Hessian to precondition DFT's steps, 6 runs (87 atoms): 52 s to 1.9 min each on 4 vCPUs (AMD EPYC), summing to 9.3 min.", "Together these used 24 vCPU-hours."]}}